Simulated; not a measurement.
{"formula": "Zn2(O2)F4", "space_group": "C2/m", "property": "electric field gradients and quadrupole couplings", "method": {"name": "r²SCAN+rVV10", "program": "dft", "known_error": "In our tests on 74 crystals, none a known magnet or with a U, 83 quadrupole couplings lay typically 10% from the measured ones, but small ones can be far off, and in four salts with nearly degenerate d orbitals Fe's Mössbauer splittings were mostly 1.6 to 3 times too large."}, "notes": ["The gradients are for atoms at rest. Vzz is the tensor's principal value of largest size. A coupling is the size of eQVzz/h, for the isotope's tabulated quadrupole moment Q (Stone, IAEA, INDC(NDS)-0833, 2021). A site's number counts its element's sites in the structure's order.", "The gradients are those of the magnetic state, whose order, uneven filling of the orbitals or slight distortion can give a site a gradient or an asymmetry that the structure's symmetry forbids. Where it makes a site's atoms differ, the largest is given. An NQR line leaves out the hyperfine field of that order, which would split it.", "The remaining notes are on the crystal's structure and ground state.", "Where the moments lie on non-metals, the gap in r²SCAN+rVV10 can be far narrower than a hybrid functional's.", "r²SCAN+rVV10 can choose the wrong magnetic order, or give one to a crystal that really has none."], "caution": "The crystal's structure or ground state is in some doubt; see the notes after the results.", "structure": {"cell": {"a": 5.416, "b": 3.12, "c": 12.095, "beta": 99.32}, "sites": [["Zn", "4i", 0.1059, 0, 0.3313], ["O", "4i", 0.0048, 0, 0.9509], ["F", "4i", 0.1986, 0, 0.5891], ["F", "4i", 0.41, 0, 0.2509]], "relaxed_in": "r²SCAN+rVV10", "starting_structure": "a calculated one from the Alexandria database"}, "values": {"sites": {"Zn": {"Vzz_1e21_V_per_m2": 4.07, "asymmetry": 0.03, "Vzz_axis": "at 63° to its shortest bond (to F)", "isotope": "67Zn", "quadrupole_coupling_size_MHz": 12.0, "highest_NQR_line_MHz": 3.6}, "O": {"Vzz_1e21_V_per_m2": 14.3, "asymmetry": 0.02, "isotope": "17O", "quadrupole_coupling_size_MHz": 8.87, "highest_NQR_line_MHz": 2.66}, "F1": {"Vzz_1e21_V_per_m2": -4.33, "asymmetry": 0.01}, "F2": {"Vzz_1e21_V_per_m2": -4.7, "asymmetry": 0.0}}}, "ground_state": {"method": "r²SCAN+rVV10", "program": "dft", "energy_above_hull_meV_per_atom": 71, "magnetic_order": "antiferromagnetic"}, "notes_on_the_results": {"notes": ["The remaining notes are on the crystal's structure and ground state.", "In its magnetic order, a distortion strains the crystal by up to 0.2% and shifts atoms by up to 0.08 Å, which is averaged out in the structure that is given."]}, "run_times": {"this_property": ["r²SCAN+rVV10 single point with electric field gradients (16 atoms, 216 k-points, spin-polarised): 24 s on 16 vCPUs (AMD EPYC)."]}}